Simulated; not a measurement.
{"film": "amorphous In–Ga–Zn oxide (In:Ga:Zn = 2:2:1)", "defect": "one added H", "method": "Plane-wave PAW DFT in VASP 6.6.1, with the potentials In_d, Ga_d_GW, Zn, O and H, at 450 eV, in a periodic amorphous cell of about 72 metal atoms, made self-consistent at the one k-point (¼, ¼, ¼). Each run begins with a rough one in PBEsol, which in a charged cell gives a BRMIX warning, as it starts from neutral atoms. Every run is a single point at a structure that r²SCAN relaxed in our DFT code, in a cell that a learned potential had quenched. A defect's structure is a minimum from a search about one site. It needn't be the lowest there, nor its charge the stable one. The cell has one defect for about 100 O, and a uniform background cancels any charge. Its O are matched to the perfect film's by the least movement, which also names any vacant site, and a distance from the defect is from the nearest of that site and its H. r²SCAN and LAK are meta-GGAs, and HSE06 is a screened hybrid. A quadrupole coupling, as NMR sees it, is C_Q = eQV_zz/h, where V_zz is the largest principal value in size of the electric field gradient at the nucleus, with the atoms at rest and no spin. η is that tensor's asymmetry, from 0 to 1, and near 1 the sign of C_Q means little. Q is 2.85783 for ²H, −25.58 for ¹⁷O, 772 for ¹¹⁵In, 107 for ⁷¹Ga and 122 for ⁶⁷Zn, in mb (Pyykkö, Mol. Phys. 116, 1328, 2018), the last good to 8%. The cores are frozen, so their polarisation is left out. The atoms described are any H, any hydroxyl's O, the nearest metal to any H on metal and, where electrons are trapped, the nearby metal or pair of metals whose spheres gain most s electrons in r²SCAN. Beside an H, those must also match the metals that hold the electrons in our DFT code. If that leaves no O or no metal, the most changed one is added, which is that within 4 Å whose 1s level the defect moves most, up or down. In, Ga and Zn count as bonded to O within 2.65, 2.35 and 2.5 Å, and to H within 2.45, 2.2 and 2.25, and H to O within 1.3.", "film's_making": "The film is modelled by 8 cubic, periodic and stoichiometric cells of 168 atoms, with no surface and no hydrogen of their own. A learned potential cooled each from a melt, at 10 K/ps from 1,900 to 700 K, at no pressure. r²SCAN relaxed the cells to zero pressure, though a cube keeps a shear stress of about 1 GPa, and aged them: it put a vacancy (neutral, and +2) or a proton at each O, or a hydride beside each metal atom, relaxed, undid that and relaxed again, and kept any form that was over 0.04 eV lower with no O–O or metal–metal bond. A wider search can still find lower ones. A sputtered or ALD film isn't made so, and its structure may differ.", "known_errors": "Against PySCF's r²SCAN with all electrons in 11 small molecules, the gradients at In, Ga and Zn were on average 10 to 12% too small with the usual potentials, and 2 to 4% with semicore ones, which free the next s and p shells. With either they were about 4% too small at O, and 3% too large at H. In four cells of amorphous InGaZnO₄, semicore potentials raised In's by 10%, Ga's by 9% and Zn's by 4%. No value here is corrected for that. In five defects' cells with the usual potentials, a cutoff of 600 eV or four k-points moved an element's in r²SCAN by under 1% on average. No larger cell was tried, and no second code has repeated a film.", "lab_check": "Against seven measured couplings of Zn, Ga and O in crystalline oxides and hydroxides, r²SCAN's median miss was 20%, which misses our bar of 15%, LAK's 20% and HSE06's 18%. r²SCAN's were 20 to 26% too small at three Ga, 43% at the one Zn, and up to 17% too large at three O. With semicore potentials, which we tried afterwards, its median miss was 18%. We found none at In or H, or in a film.", "series": "Quadrupole couplings: added H atoms in amorphous In–Ga–Zn oxide (In:Ga:Zn = 2:2:1)", "cell": {"name": "cell 7, site 156", "atoms_with_no_defect": "In28 Ga28 Zn14 O98", "side_Å": 12.85, "film's_density_g/cm³": 5.88}, "charge": "−1", "hydrogen_is": "H on metal", "atoms_within_4_Å_of_the_defect_or_described_below,_by_their_numbers_in_this_cell,_xyz_in_Å": "H 168: 0.00 0.00 0.00; In 13: 1.21 -0.16 -1.42; In 26: -1.14 -0.90 1.42; O 76: 0.80 -0.84 2.27; O 163: -2.63 -0.81 -0.15; O 156: 0.03 1.32 -2.42; O 140: 0.38 2.70 0.47; In 5: 0.99 1.43 2.19; O 100: 0.14 -1.77 -2.38; O 136: 2.45 -1.61 -0.48; O 152: -1.24 1.00 2.55; In 17: -1.02 2.69 -1.21; O 116: -0.66 -3.03 0.66; O 81: 2.54 1.64 -1.15; O 121: -2.54 2.26 0.17; In 18: 2.10 -2.32 1.41; O 110: 3.04 1.11 1.58; Ga 47: -3.60 0.78 0.10; In 2: -0.07 -3.55 -1.34; Ga 37: 1.82 3.43 -0.53", "about_this_form": ["This form came from a search for H on metal, which usually isn't the lowest at this charge: in r²SCAN a hydroxyl beside a metal–metal bond is often lower."], "nuclei": [{"nucleus": "²H of atom 168", "is": "an H on metal", "neighbours_(and_how_many_O_each_metal_has)": "In at 1.87 Å (5 O), In at 2.03 Å (5 O); nearest O at 2.55 and 2.76 Å", "C_Q_MHz": {"r²SCAN": 0.057, "LAK": 0.06, "HSE06": 0.059}, "η": {"r²SCAN": 0.11, "LAK": 0.11, "HSE06": 0.11}}, {"nucleus": "¹⁷O of atom 76", "is": "the most changed O within 4 Å", "neighbours_(and_how_many_O_each_metal_has)": "In at 2.12 Å (5 O), In at 2.15 Å (5 O), In at 2.27 Å (6 O), In at 2.40 Å (5 O)", "from_the_defect_Å": 2.55, "in_the_perfect_film": "In at 2.09 Å (5 O), In at 2.22 Å (6 O), In at 2.27 Å (6 O), In at 2.39 Å (6 O)", "moved_from_there_Å": 1.45, "in_the_perfect_film_in_r²SCAN": {"C_Q_MHz": -1.08, "η": 0.23}, "C_Q_MHz": {"r²SCAN": 2.32, "LAK": 2.06, "HSE06": 2.5}, "η": {"r²SCAN": 0.76, "LAK": 0.87, "HSE06": 0.73}}, {"nucleus": "¹¹⁵In of atom 13", "is": "the nearest metal to an H on metal", "neighbours": "O at 2.13, 2.14, 2.16, 2.22 and 2.25 Å; H at 1.87 Å; nearest metal Ga at 3.07 Å", "from_the_defect_Å": 1.87, "in_the_perfect_film": "O at 2.10, 2.13, 2.17, 2.24, 2.25 and 2.27 Å; nearest metal Ga at 3.09 Å", "moved_from_there_Å": 0.16, "in_the_perfect_film_in_r²SCAN": {"C_Q_MHz": -199, "η": 0.49}, "C_Q_MHz": {"r²SCAN": 120, "LAK": 119, "HSE06": 126}, "η": {"r²SCAN": 0.95, "LAK": 0.93, "HSE06": 0.96}}], "other_atoms_within_4_Å": {"columns": "the atom (and its neighbours), its distance from the defect in Å, C_Q in MHz in the perfect film in r²SCAN, the same here in r²SCAN, LAK and HSE06, and η here in r²SCAN", "rows": ["In 26 (5 O and 1 H, was 5 O) 2.03 -151 -162 -159 -171 0.46", "O 163 (InGa2) 2.76 4.57 4.86 4.54 5.05 0.18", "O 156 (In2Ga) 2.76 5.99 5.29 4.88 5.54 0.67", "O 140 (In2GaZn) 2.77 1.21 -1.52 -1.43 -1.67 0.90", "In 5 (6 O) 2.79 101 99 98 103 0.83", "O 100 (In2Ga) 2.97 4.32 3.98 3.69 4.19 0.43", "O 136 (In2Ga) 2.97 5.05 5.30 4.93 5.56 0.71", "O 152 (In3Zn) 3.00 -3.19 -2.72 -2.52 -2.93 0.51", "In 17 (6 O) 3.12 146 -150 -149 -159 0.97", "O 116 (In2Ga) 3.17 3.37 3.37 3.19 3.53 0.43", "O 81 (InGa2Zn) 3.24 1.65 1.17 1.18 1.20 0.69", "O 121 (InGa2) 3.40 4.55 4.95 4.67 5.14 0.19", "In 18 (5 O, was 6 O) 3.43 -378 -253 -251 -267 0.99", "O 110 (In2Zn) 3.60 6.25 6.50 6.03 6.77 0.34", "Ga 47 (4 O) 3.68 16.4 15.6 15.6 16.1 0.70", "In 2 (6 O) 3.80 -142 -179 -177 -189 0.45", "Ga 37 (5 O) 3.92 14.6 14.4 14.5 15.0 0.49"]}, "run_times": ["r²SCAN ground state, with core levels and field gradients, in VASP, 2 runs (168 to 169 atoms): 684 to 848 s each on 16 vCPUs (AMD EPYC).", "LAK ground state, with core levels and field gradients, in VASP (169 atoms): 730 s on 16 vCPUs (AMD EPYC).", "HSE06 ground state, with core levels and field gradients, in VASP (169 atoms): 3,264 s on 16 vCPUs (Intel Xeon)."]}